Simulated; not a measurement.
{"formula": "Bi4Ti3O12", "space_group": "Aea2", "property": "relaxed structure and formation energy", "method": {"name": "r²SCAN", "program": "dft", "known_error": "On oxides and halides in our tests, it missed measured formation enthalpies by 0.07 eV per atom and volumes by 1% on average. Its competing phases and elements may have used one too. Put on one zero, their energies agreed within 0.13 meV per atom in nine of ten, but about one magnetic run in fifty ended in another state."}, "notes": ["The values with spin–orbit coupling rest on a further run, with no atom moved. All the others leave it out. In our tests on four compounds of Pb, formation energies lay 0.12 eV per atom below measured enthalpies on average without the coupling, and 0.03 below with it.", "The hull is built from a list of measured and predicted phases of these elements, in the same method. Most of those were relaxed by a learned potential and then loosely by DFT, which in a few left the potential's cell as it was.", "In our tests the cohesive energies of 22 transition metals missed by 0.4 eV per atom on average, and a compound carries its elements' errors in proportion.", "Without spin–orbit coupling, which lowers free atoms of Tl, Pb, Bi and Po, the cohesive energy is too high.", "A label such as Bi1 counts that element's sites, in the structure's order.", "The formation energy is relative to rhombohedral Bi, ω-Ti (lower in r²SCAN than its usual form) and O₂ molecules.", "With spin–orbit coupling a gap in r²SCAN is usually too narrow, so it needn't be nearer the real one than the gap without."], "caution": "Some of these results are doubtful; see the notes after them.", "values": {"formation_energy_eV_per_atom": -2.29, "energy_above_hull_meV_per_atom": 0, "cohesive_energy_eV_per_atom": 5.3, "band_gap_eV": 2.91, "gap_is_direct": false, "least_direct_gap_eV": 2.99, "density_g_per_cm3": 7.93, "volume_Å3_per_atom": 12.9, "magnetic_order": "none", "formation_energy_with_spin_orbit_eV_per_atom": -2.187, "band_gap_with_spin_orbit_eV": 2.72, "least_direct_gap_with_spin_orbit_eV": 2.8, "dimensions_of_bonding": 3, "is_polar": true, "nearest_neighbours_Å": {"Ti–O": 1.76, "Bi–O": 2.19}, "neighbours": {"Bi1": "8 O (6 at 2.26 to 2.51 and 2 at 2.95 to 2.97 Å) [2 more O at 3.14 to 3.17 Å]", "Bi2": "6 O at 2.19 to 2.54 Å", "Ti1": "6 O (2 at 1.84, 2 at 1.98 and 2 at 2.08 Å) [TiO₆ octahedron, uneven bonds, angles 82 to 101°]", "Ti2": "6 O at 1.76 to 2.33 Å [TiO₆ octahedron, uneven bonds, angles 76 to 104°]", "O1": "1 Ti at 1.76 Å and 2 Bi at 2.52 and 2.54 Å", "O2": "2 Ti at 1.98 and 2.33 Å and 2 Bi at 2.26 and 2.41 Å", "O3": "2 Ti at 1.90 and 2.04 Å (155° apart) and 1 Bi at 2.32 Å", "O4": "2 Ti at 1.94 and 2.10 Å (146° apart) and 2 Bi at 2.34 and 2.51 Å", "O5": "4 Bi at 2.19 to 2.51 Å", "O6": "2 Ti at 1.84 and 2.08 Å (160° apart) and 3 Bi (1 at 2.48, 1 at 2.95 and 1 at 2.97 Å)"}, "shortest_distances_of_other_pairs_Å": {"Bi–Ti": 3.19, "Bi–Bi": 3.68, "Ti–Ti": 3.84}, "lowest_mixture_of_other_formulas": [{"formula": "Bi2Ti4O11", "space_group": "C2/c", "share_of_atoms": 0.622, "formation_energy_eV_per_atom": -2.752, "structure_is_from": "the Materials Project"}, {"formula": "Bi12TiO20", "space_group": "I23", "share_of_atoms": 0.378, "formation_energy_eV_per_atom": -1.485, "structure_is_from": "the Materials Project"}], "energy_above_that_mixture_meV_per_atom": -16}, "measured": ["Measured: band gap 3.33 eV (orthorhombic layered perovskite (Aurivillius), powder, UV-vis diffuse reflectance spectroscopy).", "Measured: density 7.85 g/cm³ (orthorhombic).", "Measured on Ti3Bi4O12 (Fmmm): volume 12.97 Å³/atom (diffraction)."], "structure": {"cell": {"a": 5.425, "b": 33.003, "c": 5.478}, "sites": [["Bi", "8b", 0.0006, 0.0662, 0], ["Bi", "8b", 0.023, 0.2114, 0.0219], ["Ti", "4a", 0, 0, 0.4551], ["Ti", "8b", 0.002, 0.3723, 0.9498], ["O", "8b", 0.0578, 0.1801, 0.4408], ["O", "8b", 0.0701, 0.4416, 0.9042], ["O", "8b", 0.2059, 0.3766, 0.6389], ["O", "8b", 0.2272, 0.11, 0.7009], ["O", "8b", 0.2387, 0.2501, 0.7443], ["O", "8b", 0.2454, 0.0092, 0.1687]], "relaxed_in": "r²SCAN", "before_relaxation": {"source": "a calculated one from the Materials Project", "space_group": "Aea2", "cell": {"a": 5.421, "b": 32.966, "c": 5.465}, "sites": [["Bi", "8b", 0.0019, 0.066, 0], ["Bi", "8b", 0.0224, 0.2114, 0.0247], ["Ti", "4a", 0, 0, 0.4575], ["Ti", "8b", 0.0025, 0.3725, 0.9517], ["O", "8b", 0.0598, 0.1802, 0.4463], ["O", "8b", 0.0726, 0.4415, 0.9101], ["O", "8b", 0.202, 0.3763, 0.6396], ["O", "8b", 0.2245, 0.1095, 0.708], ["O", "8b", 0.2411, 0.2505, 0.7513], ["O", "8b", 0.2458, 0.0097, 0.1763]]}}, "notes_on_the_results": {"notes": ["A learned potential took the relaxation's first steps, and DFT finished it. Its relaxation looked for no distortion of lower symmetry, except any that an order of spins or orbitals brings. A separate calculation of its harmonic phonons, in the same method, gave an imaginary mode. That may mean that the crystal would distort at 0 K. These values are for the structure as given.", "Through its 8 O, Bi1 shares faces with 2 Ti, edges with 3 Bi and 4 Ti, and corners with 4 Bi and 2 Ti. Through its 6 O, Bi2 shares edges with 6 Bi, and corners with 2 Bi (Bi–O–Bi 115°) and 2 Ti. Through its 6 O, Ti1 shares faces with 2 Bi, edges with 4 Bi, and corners with 2 Bi and 6 Ti (Ti–O–Ti 155 to 160°). Through its 6 O, Ti2 shares a face with 1 Bi, edges with 2 Bi, and corners with 3 Bi and 5 Ti (Ti–O–Ti 146 to 155°).", "Another structure of this formula, one from the Materials Project in space group Pc, is level with the crystal, and has nearly the same volume.", "The relaxed crystal is itself among the listed phases, one from the Materials Project, and the Materials Project or the COD lists a sample in its space group.", "No moments survive from a start with parallel spins.", "The band gap is indirect, from a point near k = (0.29, 0.48, 0.01) to Γ. The least direct gap lies at the zone-boundary point k = (0, 1, 0). Here k is in the reciprocal axes of the conventional cell.", "Its band edges weren't searched for again with spin–orbit coupling, so its gap with that may be too wide.", "Without spin–orbit coupling, a wide gap in r²SCAN of an oxide of Bi is typically within about 10% of the measured edge of absorption."]}, "run_times": {"relaxation_and_ground_state": ["The learned potential PET-MAD, first guess at the structure, which DFT may not use (38 atoms): 18 s on 4 vCPUs (AMD EPYC).", "r²SCAN single point, 2 runs (38 atoms): 31 s (36 k-points, spin-polarised) and 31 s (96 k-points) on 16 vCPUs (AMD EPYC).", "r²SCAN single point (38 atoms, 24 k-points): 30 s on 4 vCPUs (AMD EPYC).", "r²SCAN relaxation (38 atoms, 36 k-points, 7 steps): 39 s on 16 vCPUs (AMD EPYC).", "r²SCAN single point with band energies, 3 runs (38 atoms, 36 k-points): from 24 s (bands at 15 k-points) to 42 s (bands at 33 k-points) on 16 vCPUs, summing to 1.8 min.", "r²SCAN+SOC single point with band energies (38 atoms, 24 k-points, bands at 14 k-points): 68 s on 16 vCPUs (AMD EPYC).", "Together these used 77 vCPU-minutes."]}}